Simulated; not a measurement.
{"formula": "BaPt(PO4)2", "space_group": "C2/m", "property": "band gap", "method": {"name": "HSE06, without phonons or spin–orbit coupling, but for the values that name the coupling", "program": "dft", "known_error": "We have no test on such crystals, and in our tests on nine compounds of Pd, Pt or Ir without moments, none an oxide, fluoride or chloride, HSE06 missed the measured gap by 0.3 eV on average, either way."}, "notes": ["If this gap lies between the filled and the empty d levels of Pt, excitations within that shell can absorb light far below it.", "HSE06's band edges were sought on its k-mesh, at points where the ground state's bands lie at or near their edges, and where its own levels pointed to a narrower gap. So a place that symmetry doesn't fix is usually taken from those bands, and is only rough.", "The change that spin–orbit coupling makes to the gap is from HSE06 made self-consistent with it.", "Coordinates of k are in the reciprocal axes of the conventional cell."], "structure": {"cell": {"a": 8, "b": 5.206, "c": 7.832, "beta": 95.35}, "sites": [["Ba", "2a", 0, 0, 0], ["Pt", "2c", 0, 0, 0.5], ["P", "4i", 0.3742, 0, 0.6984], ["O", "4i", 0.2476, 0, 0.5405], ["O", "4i", 0.3147, 0, 0.8761], ["O", "8j", 0.0109, 0.2572, 0.311]], "relaxed_in": "r²SCAN", "starting_structure": "a calculated one, made by putting other elements into a structure from the Materials Project or the Crystallography Open Database and relaxing it with the learned potential PET-OMat"}, "values": {"band_gap_eV": 3.43, "gap_type": "indirect", "valence_top_at": "zone-boundary point k = (1, 0, −0.5)", "conduction_bottom_at": "zone-boundary point k = (0.5, 0.5, 0)", "least_direct_gap_eV": 3.73, "least_direct_gap_at": "near k = (0, 0.5, 0.5)", "band_gap_with_spin_orbit_eV": 3.53, "least_direct_gap_with_spin_orbit_eV": 3.75}, "ground_state": {"method": "r²SCAN", "program": "dft", "energy_above_hull_meV_per_atom": 0, "band_gap_eV": 2.07, "band_gap_with_spin_orbit_eV": 2.15, "magnetic_order": "none"}, "run_times": {"this_property": ["HSE06 single point with band energies, 2 runs (12 atoms): 12 s (30 k-points, bands at 4 k-points) and 21 s (64 k-points, bands at 7 k-points) on 16 vCPUs (AMD EPYC).", "HSE06+SOC single point with band energies (12 atoms, 30 k-points, bands at 4 k-points): 85 s on 16 vCPUs (AMD EPYC).", "Together these used 31 vCPU-minutes."]}}